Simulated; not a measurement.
{"formula": "Ag2Al2Te3Se", "space_group": "C2", "property": "doping limits", "method": {"name": "r²SCAN+rVV10 supercells of the charged native defects, at one k-point, corrected for their size, and set against HSE06's band edges", "program": "VASP 6.6.1, with our DFT code for the band edges and the permittivity, and pydefect 0.10.1 for the correction", "known_error": "Where two crystals' limits differed by 0.75 eV or more, the one with the lower value had reached the higher measured carrier density in 26 of 26 p-type pairs, mostly against three oxides, and 36 of 47 n-type ones, and in wide gaps the limits can be too hopeful by 0.7 eV or more."}, "notes": ["The limits are from vacancies of Ag, Al, Te and Se; interstitial Ag, Al, Te and Se; the antisites Se on Ag, Se on Al, Te on Ag, Te on Al, Ag on Se, Ag on Te, Al on Se, Al on Te, Al on Ag and Ag on Al. Net charges are in brackets, with any spin. With its electrons paired, each is taken at its usual charges, or, if it has none, at growing charges of both signs, up to one that is too great for it, and beyond 4 only as far as its ions' full charges lead. Unpaired electrons are tried where one of those states has a level for them. A listed state needn't be the defect's stable one anywhere in the gap, and at a high charge may include carriers that the host traps beside it. The supercell has 48 atoms, and its images lie 11.6 Å apart. There, at one mean-value k-point, away from Γ, VASP relaxed 113 defect structures with PBEsol, and then, with r²SCAN+rVV10, each defect's best at each charge that it held. A relaxation stops, often at its first step in the second functional, once it is predicted to gain under 4 meV more in the first or 8 meV in the second, and that gain is counted. One that runs out of steps may have up to 50 meV left. The size correction (after Kumagai and Oba) uses a static permittivity of 9.1 to 9.4 by axis.", "A limit is the Fermi level at which the first of these native defects costs nothing, and says nothing of whether a dopant dissolves or is shallow.", "The remaining notes are on the crystal's structure and ground state.", "r²SCAN+rVV10 puts Cu's and Ag's filled d levels too high, so such a compound's gap is typically 0.6 to 1.1 eV too narrow, and can close.", "With spin–orbit coupling a gap in r²SCAN+rVV10 is usually too narrow, so it needn't be nearer the real one than the gap without."], "caution": "Some of these results are doubtful; see the notes after them.", "structure": {"cell": {"a": 13.175, "b": 6.289, "c": 6.218, "beta": 117.11}, "sites": [["Ag", "4c", 0.1188, 0, 0.8582], ["Al", "4c", 0.1205, 0.4774, 0.3822], ["Te", "2a", 0, 0.7102, 0], ["Te", "4c", 0.25, 0.7346, 0.7307], ["Se", "2b", 0, 0.27, 0.5]], "relaxed_in": "r²SCAN+rVV10", "starting_structure": "a calculated one from the Open Quantum Materials Database"}, "values": {"host_band_gap_eV": 2.07, "p_type_limit_above_valence_band_eV": -0.08, "n_type_limit_below_conduction_band_eV": 0.98, "growth_for_these_limits": "the best for each doping"}, "ground_state": {"method": "r²SCAN+rVV10", "program": "our DFT code", "energy_above_hull_meV_per_atom": 15, "magnetic_order": "none"}, "notes_on_the_results": {"notes": ["Aligned by the mean electrostatic potential, HSE06's valence-band top lies 0.33 eV below r²SCAN+rVV10's, and its conduction-band bottom 0.13 eV above r²SCAN+rVV10's, whose gap is 1.61 eV with the supercell's settings. These values leave out spin–orbit coupling, which narrows the ground state's gap by 0.13 eV. The chemical potentials are bounded by the crystal's competing phases, calculated in our DFT code with r²SCAN+rVV10 at 0 K. Any lower form of its own formula is ignored. These energies put the crystal 16 meV per atom above its competing phases of other formulas, which is within the functional's error, so it is taken as level with them, which narrows the chemical potentials' range or fixes them.", "p-type limit: −0.08 eV, counted from the valence-band top into the gap, and so inside the band. Only with the Fermi level there would Al on Ag (2+) cost nothing. By HSE06's edges that is too near the edge to tell whether p-type doping is hindered. This is with chemical potentials, counted from the elements at 0 K, of −0.12 eV for Ag, −1.47 eV for Al, 0.00 eV for Te and −0.68 eV for Se, in equilibrium with elemental Te, solid AgAlTe₂ from the Materials Project, solid Ag₂Te from our own calculations and solid Al₂Se₃ (structure by analogy). The limit depends on how stable solid Ag₂Te really is, for which only a predicted structure was used.", "In that growth, with the Fermi level at the valence-band top, the formation energies, in the order in which the donors would pin it, are 0.17 eV for Al on Ag (2+), 0.16 eV for interstitial Ag (+), 1.75 eV for Te on Ag (3+), 1.20 eV for Te on Ag (2+, spin 1/2), 1.92 eV for interstitial Al (3+), 1.55 eV for Te on Al (2+, spin 1/2), 1.73 eV for the Se vacancy (2+), 1.80 eV for the Te vacancy (2+), 1.95 eV for interstitial Al (2+, spin 1/2), 3.38 eV for Ag on Se (3+), 1.15 eV for Te on Al (+), 1.27 eV for Te on Ag (+), 4.04 eV for Al on Te (3+), 1.42 eV for Al on Ag (+, spin 1/2), 4.49 eV for Al on Se (3+), 1.84 eV for Se on Ag (+), 1.87 eV for Ag on Se (+), 1.99 eV for Se on Al (+), 2.12 eV for Ag on Te (+), 4.34 eV for Al on Te (2+, spin 1/2), 2.78 eV for the Te vacancy (+, spin 1/2), 2.90 eV for the Se vacancy (+, spin 1/2), 3.87 eV for Al on Se (+) and 3.88 eV for Al on Te (+). Where a defect costs more at a greater charge, by these energies it never takes that charge with the Fermi level in the gap. Al on Ag (2+) has 1 Se at 2.49 Å and 3 Te at 2.64 to 2.67 Å, where Ag had 1 Se at 2.67 Å and 3 Te at 2.77 to 2.79 Å.", "n-type limit: 0.98 eV, counted from the conduction-band bottom into the gap. With the Fermi level there, the Ag vacancy (−) costs nothing. This is with chemical potentials, counted from the elements at 0 K, of 0.00 eV for Ag, −1.10 eV for Al, −0.25 eV for Te and −0.93 eV for Se, in equilibrium with elemental Ag, solid AgAlTe₂ from the Materials Project, solid Ag₂Te from our own calculations and solid Al₂Se₃ (structure by analogy).", "In that growth, with the Fermi level at the conduction-band bottom, the formation energies, in the order in which the acceptors would pin it, are −0.98 eV for the Ag vacancy (−), −0.96 eV for Ag on Al (2−), −0.92 eV for the Al vacancy (3−), −0.29 eV for the Al vacancy (2−, spin 1/2), 0.04 eV for Ag on Al (−, spin 1/2), 1.07 eV for interstitial Se (2−), 1.08 eV for the Te vacancy (2−), 1.16 eV for the Se vacancy (2−), 2.06 eV for the Te vacancy (3−, spin 1/2), 2.32 eV for interstitial Te (3−, spin 1/2), 2.35 eV for Ag on Se (3−), 3.37 eV for Ag on Se (4−, spin 1/2), 1.73 eV for interstitial Te (2−), 2.66 eV for Ag on Te (3−), 2.08 eV for Ag on Se (2−, spin 1/2), 2.10 eV for Ag on Te (2−, spin 1/2), 4.95 eV for Al on Se (4−, spin 1/2), 1.30 eV for the Se vacancy (−, spin 1/2), 3.98 eV for Al on Se (3−), 4.02 eV for Al on Te (3−), 1.47 eV for the Te vacancy (−, spin 1/2), 1.51 eV for interstitial Se (−, spin 1/2), 3.09 eV for Al on Te (2−, spin 1/2), 1.56 eV for Ag on Te (−), 3.25 eV for Al on Se (2−, spin 1/2), 1.69 eV for Ag on Se (−), 2.45 eV for interstitial Te (−, spin 1/2), 2.90 eV for Al on Te (−) and 3.01 eV for Al on Se (−). Where a defect costs more at a greater charge, by these energies it never takes that charge with the Fermi level in the gap. Around the Ag vacancy (−), its nearest Se (at first 2.67 Å away) moves about 0.1 Å inwards, and its 3 nearest Te (at first 2.77 to 2.79 Å away) move about 0.2 Å inwards.", "Se on Ag (3+), Se on Ag (2+), Se on Al (3+), Se on Al (2+), Te on Al (3+), Ag on Se (2+), Ag on Te (3+), Ag on Te (2+), Al on Se (5+), Al on Se (2+), Al on Se (4+), Al on Te (5+) and Al on Te (4+) are left out, since each doesn't hold that charge here, and takes electrons from the valence band or from distant atoms. Whether a defect holds a charge was tested only in PBEsol or r²SCAN, so a state that is left out might be held with the Fermi level between r²SCAN's band edge and HSE06's. The p-type limit lies beyond r²SCAN's own band edge, so such a state could pin the Fermi level sooner. A hole or an electron in a wide orbital that is made of a band's own states is taken to move with that band's edge from r²SCAN to HSE06. The formation energies above include that change, which is 0.33 eV for Te on Al (2+, spin 1/2), 0.66 eV for Ag on Se (3+), 0.66 eV for Al on Se (3+) and 0.13 eV for the Te vacancy (3−, spin 1/2)."]}, "run_times": {"this_property": ["Our DFT code, r²SCAN single point, 2 runs (8 atoms): 12 s (48 k-points) and 15 s (180 k-points) on 4 vCPUs (AMD EPYC).", "Our DFT code, r²SCAN single point with band energies, 3 runs (8 atoms): from 7 s (48 k-points, bands at 5 k-points) to 23 s (75 k-points, bands at 4 k-points) on 4 vCPUs, summing to 46 s.", "Our DFT code, HSE06 single point with band energies (8 atoms, 50 k-points, bands at 3 k-points): 1.7 min on 16 vCPUs (AMD EPYC).", "Our DFT code, r²SCAN DFPT Γ-point phonons, permittivity and Born charges with their ground state (8 atoms, 72 k-points, 6×6×6 k-mesh for the density and further k-points of its own for the field's response): 6 s on one H100 GPU.", "pydefect, finite-size charge corrections, 166 runs: 2 to 3 s each on 4 vCPUs (AMD EPYC), summing to 5.8 min.", "Its runs, timed or not, include those on the perfect crystal, and any on an element, but not those behind its hull of competing phases."]}}